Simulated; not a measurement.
{"formula": "InAs", "space_group": "F-43m", "property": "the elastic constants, and the bulk, shear and Young's moduli", "method": {"name": "small strains, starting from the crystal as relaxed in revPBE", "program": "our DFT code", "run_in": "revPBE", "as_run": ["Our DFT code strained the relaxed crystal, in revPBE."], "in_general": "The cell is strained slightly along each independent direction, its atoms are relaxed, and the elastic constants are read from the stresses, in the ground state's own method and magnetic order. The moduli are Hill's means for a dense polycrystal at 0 K. They say how a perfect crystal gives at first, and nothing of when it yields or breaks. Our DFT code, VASP or ABINIT gives the forces and stresses, and our own scripts fit the constants to them. Outside our DFT code they also relax the atoms, and they correct VASP's stress for its cutoff."}, "notes": ["Our DFT code strained the relaxed crystal, in revPBE."], "values": {"bulk_modulus_in_GPa": 45, "shear_modulus_in_GPa": 25, "Young's_modulus_in_GPa": 63}, "structure": {"cell": {"a": 6.235}, "sites": [["In", "4a", 0, 0, 0], ["As", "4c", 0.25, 0.25, 0.25]], "relaxed_in": "revPBE", "starting_structure": "a measured one from the Crystallography Open Database"}, "notes_on_the_results": {"notes": ["Elastic constants in GPa (atoms relaxed under strains of about 2%): C₁₁ = 66.7, C₁₂ = 33.8, C₄₄ = 32.5.", "A polycrystal, by Hill's mean: bulk modulus 44.8 GPa, shear modulus 24.7 GPa, Young's modulus 62.7 GPa, Poisson's ratio 0.27."]}, "run_times": {"this_calculation": ["Our DFT code, revPBE relaxation in a fixed cell for the elastic constants, 2 runs (2 atoms, 19×19×19 k-mesh, 3 steps): 19 to 22 s each on 16 vCPUs (Intel Xeon)."]}}